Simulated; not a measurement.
{"formula": "Y2ScZrBi4", "space_group": "P2/m", "property": "plasma frequency and Fermi velocity", "method": {"name": "r²SCAN+rVV10", "program": "The DFT code and BoltzTraP2 26.3.1", "known_error": "In our tests on 28 metals, its plasma frequencies missed the measured ones by 13% in the median and were mostly too high, most of all in the magnets Fe and FeSn, at 1.7 and 2.6 times the measured."}, "notes": ["BoltzTraP2 interpolated the bands from 275 irreducible k-points. The sums over the Fermi surface are at 300 K, without spin–orbit coupling. The plasma frequency is Drude's, unscreened. All electrons are taken to have one mean free path λ, which isn't calculated. Correlations that make electrons heavier are left out."], "values": {"plasma_frequency_eV": 3.38, "rms_fermi_velocity_1e5_m_per_s": 6.13, "resistivity_times_mean_free_path_1e-16_ohm_m2": 27.1, "lowest_plasma_frequency_eV": 3.22, "highest_plasma_frequency_eV": 3.49, "resistivity_times_mean_free_path_along_best_axis_1e-16_ohm_m2": 25.5, "resistivity_times_mean_free_path_along_worst_axis_1e-16_ohm_m2": 28.6}, "structure": {"cell": {"a": 7.5, "b": 4.317, "c": 7.514, "beta": 109.4}, "sites": [["Y", "1a", 0, 0, 0], ["Y", "1e", 0.5, 0.5, 0], ["Sc", "1f", 0, 0.5, 0.5], ["Zr", "1g", 0.5, 0, 0.5], ["Bi", "2m", 0.2444, 0, 0.7355], ["Bi", "2n", 0.2537, 0.5, 0.2635]], "relaxed_in": "r²SCAN+rVV10", "starting_structure": "a calculated one from the Alexandria database"}, "ground_state": {"method": "r²SCAN+rVV10", "program": "dft", "energy_above_hull_meV_per_atom": 49, "magnetic_order": "none"}, "notes_on_the_results": {"notes": ["The plasma frequency is 3.49 eV along b, 3.41 at 8° from [10−1] and 3.22 at 8° from [101], with a root mean square of 3.38. On their own k-mesh, these sums have 0.33 states per eV and atom at the Fermi level.", "The resistivity times λ is 25.5 × 10⁻¹⁶ Ω m² along b, 27.5 at 15° from [10−1] and 28.6 at 15° from [101], with a harmonic mean of 27.1."]}, "run_times": {"this_property": ["r²SCAN+rVV10 single point with band energies, 3 runs (8 atoms, 224 k-points): from 12 s (bands at 100 k-points) to 19 s (bands at 320 k-points) on 16 vCPUs (AMD EPYC), summing to 46 s.", "BoltzTraP2, band interpolation and Boltzmann transport, 2 runs (8 atoms, 6 bands): 5 s (100 irreducible k-points) and 5 s (275 irreducible k-points) on 4 vCPUs (AMD EPYC).", "Together these used 13 vCPU-minutes."]}}